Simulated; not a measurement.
{"formula": "La3BC2Br2", "space_group": "Pnma", "property": "plasma frequency and Fermi velocity", "method": {"name": "r²SCAN", "program": "The DFT code and BoltzTraP2 26.3.1", "known_error": "In our tests on 28 metals, its plasma frequencies missed the measured ones by 13% in the median and were mostly too high, most of all in the magnets Fe and FeSn, at 1.7 and 2.6 times the measured."}, "notes": ["BoltzTraP2 interpolated the bands from 2553 irreducible k-points. The sums over the Fermi surface are at 300 K, without spin–orbit coupling. The plasma frequency is Drude's, unscreened. All electrons are taken to have one mean free path λ, which isn't calculated. Correlations that make electrons heavier are left out."], "values": {"plasma_frequency_eV": 1.61, "rms_fermi_velocity_1e5_m_per_s": 3.78, "resistivity_times_mean_free_path_1e-16_ohm_m2": 75.1, "lowest_plasma_frequency_eV": 0.42, "highest_plasma_frequency_eV": 2.13, "resistivity_times_mean_free_path_along_best_axis_1e-16_ohm_m2": 42.7, "resistivity_times_mean_free_path_along_worst_axis_1e-16_ohm_m2": 784}, "structure": {"cell": {"a": 15.442, "b": 4.002, "c": 11.548}, "sites": [["La", "4c", 0.1371, 0.25, 0.1228], ["La", "4c", 0.3308, 0.25, 0.3005], ["La", "4c", 0.3394, 0.25, 0.9468], ["B", "4c", 0.2464, 0.25, 0.6245], ["C", "4c", 0.2685, 0.25, 0.4996], ["C", "4c", 0.2754, 0.25, 0.7473], ["Br", "4c", 0.0116, 0.25, 0.3653], ["Br", "4c", 0.0278, 0.25, 0.8848]], "relaxed_in": "r²SCAN", "starting_structure": "a measured one from the Crystallography Open Database"}, "ground_state": {"method": "r²SCAN", "program": "dft", "energy_above_hull_meV_per_atom": 0, "magnetic_order": "none"}, "notes_on_the_results": {"notes": ["The plasma frequency is 2.13 eV along b, 1.76 along c and 0.42 along a, with a root mean square of 1.61. On their own k-mesh, these sums have 0.16 states per eV and atom at the Fermi level.", "The resistivity times λ is 42.7 × 10⁻¹⁶ Ω m² along b, 65.6 along c and 784 along a, with a harmonic mean of 75.1."]}, "run_times": {"this_property": ["r²SCAN single point with band energies, 13 runs (32 atoms, 72 k-points): from 31 s (bands at 30 k-points) to 5.6 min (bands at 851 k-points) on 16 vCPUs (AMD EPYC), summing to 38 min.", "BoltzTraP2, band interpolation and Boltzmann transport, 6 runs (32 atoms, 8 bands): from 2 s (30 irreducible k-points) to 45 s (2,553 irreducible k-points) on 4 vCPUs (Intel Xeon), summing to 64 s.", "Together these used 10 vCPU-hours."]}}